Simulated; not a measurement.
{"film": "amorphous In–Ga oxide (In:Ga = 1:1)", "defect": "an oxygen vacancy", "method": "Plane-wave PAW DFT in VASP 6.6.1, with the potentials In_d, Ga_d_GW, Zn, O and H, at 450 eV, in a periodic amorphous cell of about 72 metal atoms, made self-consistent at the one k-point (¼, ¼, ¼). Each run begins with a rough one in PBEsol, which in a charged cell gives a BRMIX warning, as it starts from neutral atoms. Every run is a single point at a structure that r²SCAN relaxed in our DFT code, in a cell that a learned potential had quenched. A defect's structure is a minimum from a search about one site. It needn't be the lowest there, nor its charge the stable one. The cell has one defect for about 100 O, and a uniform background cancels any charge. Its O are matched to the perfect film's by the least movement, which also names any vacant site, and a distance from the defect is from the nearest of that site and its H. The O K edge is the absorption of X-rays by one O's 1s electron, in the dipole approximation, as the mean of three polarisations. The cell is made self-consistent, without spin, with a whole 1s electron or half of one taken from that O and from the cell, in the meta-GGA r²SCAN or LAK. With that density held, the empty levels are found at four special k-points. A line's energy is its level, plus the cost in total energy of the whole hole in the same functional, plus one constant for each method, which puts crystalline ZnO's highest peak at 537.6 eV, the median of seven published spectra, which span 1.1 eV. Lines are Gaussians, 1 eV wide at half height, and there are no vibrations or excitations of a second electron. Everything is for 528 to 548 eV. The edge is where the cross-section first reaches 0.25 Mb, the mean energy is weighted by it, and a peak is a maximum that stands out by 3% of the highest. An initial-state shift is the depth of r²SCAN's 1s level with no hole, less the mean in the perfect cell. For that, the levels of the half of the atoms that lie furthest from the defect are aligned with the perfect cell's. The O is the hydroxyl's, or at a vacancy the one within 4 Å whose level the vacancy changes most, up or down. It's compared with the O at the same site of the perfect film. A film's spectrum would be the mean over all its O. In, Ga and Zn count as bonded to O within 2.65, 2.35 and 2.5 Å, and to H within 2.45, 2.2 and 2.25, and H to O within 1.3.", "film's_making": "The film is modelled by 8 cubic, periodic and stoichiometric cells of 180 atoms, with no surface and no hydrogen of their own. A learned potential cooled each from a melt, at 10 K/ps from 1,900 to 700 K, at no pressure. r²SCAN relaxed the cells to zero pressure, though a cube keeps a shear stress of about 1 GPa, and aged them: it put a vacancy (neutral, and +2) or a proton at each O, or a hydride beside each metal atom, relaxed, undid that and relaxed again, and kept any form that was over 0.04 eV lower with no O–O or metal–metal bond. A wider search can still find lower ones. A sputtered or ALD film isn't made so, and its structure may differ.", "known_errors": "At three sites in r²SCAN with a whole hole, a 3×3×3 mesh in place of the four k-points changed the cross-section by 1% on average, and moved the edge and peaks by at most 0.1 eV, though a faint peak can come or go. No larger cell was tried, and no second code has repeated a spectrum.", "lab_check": "Six measured peaks of crystalline β-Ga₂O₃, In₂O₃ and Mg(OH)₂ were compared with our nearest ones. On the scale that we had fixed beforehand, from the highest peaks of ZnO and MgO, r²SCAN's with a whole hole were 1.0 eV off on average, or 30% of the peaks' spacing, which misses our bar of 15%. That matched different peaks of MgO, so after seeing the spectra we set the scale here on ZnO alone. On it the miss is 0.5 eV (15%) with a whole hole in either functional, which is no fresh test. Half a hole does as well on the oxides, but gives no separate first peak in the hydroxide. The heights weren't checked, and we found no measured spectrum of a film like these or of a defect.", "series": "O K edges: oxygen vacancies in amorphous In–Ga oxide (In:Ga = 1:1)", "cell": {"name": "cell 3, site 111", "atoms_with_no_defect": "In36 Ga36 O108", "side_Å": 13.2, "film's_density_g/cm³": 6.02}, "charge": "0", "metals_about_the_vacant_site_in_the_perfect_film": "InGa2", "atoms_within_4_Å_of_the_defect_or_described_below,_by_their_numbers_in_this_cell,_xyz_in_Å": "the vacant site: 0.00 0.00 0.00; Ga 66: -0.35 -1.48 0.17; Ga 54: 0.29 0.38 -1.51; In 13: -1.16 1.02 1.75; O 165: -1.24 -1.01 1.87; O 113: -2.64 0.72 0.17; O 131: 2.18 -0.07 -1.67; O 167: 0.83 2.18 -1.60; O 83: 0.78 -2.48 1.29; O 79: -1.55 -2.55 -0.77; O 173: -0.82 0.03 -2.99; O 152: -1.24 2.89 0.59; O 94: 0.45 1.48 2.93; O 164: 2.69 2.10 0.72; In 10: 0.82 3.40 0.05; Ga 44: 3.34 1.10 -0.70; Ga 52: -2.83 2.46 -0.47; Ga 59: -0.04 -2.36 2.95; In 31: 2.70 -2.00 -1.92; Ga 39: -3.89 -0.56 -0.19", "about_this_form": ["The film doesn't go back once this defect is undone, so its changes include a lasting rearrangement."], "O": "atom 173", "is": "the most changed O within 4 Å", "neighbours_(and_how_many_O_each_metal_has)": "Ga at 1.88 Å (3 O), In at 2.12 Å (6 O), In at 2.17 Å (6 O)", "from_the_defect_Å": 3.1, "in_the_perfect_film": "Ga at 1.83 Å (4 O), In at 2.15 Å (6 O), In at 2.17 Å (6 O)", "moved_from_there_Å": 0.05, "initial-state_shift_in_r²SCAN_eV": -0.22, "of_which_the_change_from_the_perfect_film_eV": -0.26, "absorption_in_the_perfect_film": {"cross-section_in_Mb_at_every_0.5_eV_from_528_eV": {"r²SCAN, whole hole": "0.00 0.00 0.00 0.00 0.00 0.01 0.04 0.12 0.28 0.55 0.80 1.00 1.16 1.07 0.92 0.89 0.84 0.74 0.70 0.71 0.67 0.58 0.50 0.45 0.47 0.49 0.46 0.42 0.36 0.31 0.29 0.28 0.26 0.26 0.27 0.28 0.28 0.30 0.33 0.35 0.33", "r²SCAN, half a hole": "0.00 0.00 0.00 0.00 0.01 0.03 0.08 0.16 0.30 0.45 0.60 0.80 0.98 1.07 1.15 1.12 1.07 0.99 0.95 0.96 0.87 0.75 0.65 0.63 0.67 0.65 0.60 0.53 0.44 0.40 0.37 0.33 0.31 0.31 0.31 0.31 0.31 0.35 0.37 0.35 0.34", "LAK, whole hole": "0.00 0.00 0.00 0.00 0.00 0.01 0.05 0.13 0.30 0.56 0.80 0.99 1.15 1.07 0.93 0.92 0.85 0.72 0.66 0.65 0.61 0.54 0.48 0.44 0.44 0.46 0.43 0.40 0.36 0.30 0.29 0.27 0.26 0.25 0.26 0.27 0.29 0.30 0.34 0.34 0.32"}, "peaks_in_eV_(and_Mb)": {"r²SCAN, whole hole": "534.1 (1.17), 540.5 (0.49)", "r²SCAN, half a hole": "535.1 (1.15), 540.1 (0.67)", "LAK, whole hole": "534.1 (1.15)"}, "edge_eV": {"r²SCAN, whole hole": 531.93, "r²SCAN, half a hole": 531.85, "LAK, whole hole": 531.89}, "mean_energy_eV": {"r²SCAN, whole hole": 538.04, "r²SCAN, half a hole": 538.32, "LAK, whole hole": 538.0}}, "absorption_with_the_defect": {"cross-section_in_Mb_at_every_0.5_eV_from_528_eV": {"r²SCAN, whole hole": "0.00 0.00 0.00 0.00 0.01 0.05 0.11 0.20 0.39 0.68 0.92 1.00 0.91 0.78 0.73 0.72 0.76 0.77 0.74 0.66 0.60 0.61 0.62 0.64 0.60 0.48 0.40 0.37 0.33 0.31 0.29 0.29 0.28 0.28 0.29 0.29 0.30 0.33 0.35 0.36 0.35", "r²SCAN, half a hole": "0.00 0.00 0.00 0.01 0.05 0.09 0.15 0.25 0.40 0.61 0.83 0.97 0.97 0.91 0.80 0.83 0.92 0.94 0.92 0.82 0.77 0.76 0.82 0.87 0.77 0.63 0.53 0.46 0.43 0.39 0.37 0.34 0.33 0.34 0.32 0.32 0.34 0.36 0.38 0.38 0.36", "LAK, whole hole": "0.00 0.00 0.00 0.00 0.01 0.05 0.11 0.21 0.40 0.68 0.91 0.99 0.91 0.79 0.77 0.75 0.76 0.74 0.69 0.60 0.56 0.57 0.59 0.62 0.57 0.46 0.39 0.36 0.32 0.30 0.28 0.28 0.27 0.27 0.28 0.29 0.30 0.33 0.35 0.36 0.34"}, "peaks_in_eV_(and_Mb)": {"r²SCAN, whole hole": "533.5 (1.00), 536.3 (0.77), 539.6 (0.65)", "r²SCAN, half a hole": "533.7 (0.98), 536.6 (0.94), 539.4 (0.87), 547.2 (0.39)", "LAK, whole hole": "533.5 (0.99), 539.5 (0.62)"}, "edge_eV": {"r²SCAN, whole hole": 531.68, "r²SCAN, half a hole": 531.5, "LAK, whole hole": 531.64}, "mean_energy_eV": {"r²SCAN, whole hole": 538.12, "r²SCAN, half a hole": 538.26, "LAK, whole hole": 538.08}}, "change_from_the_perfect_film_eV": {"edge": {"r²SCAN, whole hole": -0.25, "r²SCAN, half a hole": -0.35, "LAK, whole hole": -0.26}, "mean energy": {"r²SCAN, whole hole": 0.08, "r²SCAN, half a hole": -0.05, "LAK, whole hole": 0.08}}, "run_times": ["r²SCAN ground state, with core levels and field gradients, in VASP, 2 runs (179 to 180 atoms): 501 to 1,255 s each on 16 vCPUs (Intel Xeon).", "r²SCAN single point with a core hole, and its absorption at that density, in VASP, 2 runs (179 to 180 atoms): 2,166 to 2,339 s each on 16 vCPUs (AMD EPYC, Intel Xeon).", "r²SCAN single point with half a core hole, and its absorption at that density, in VASP, 2 runs (179 to 180 atoms): 1,724 to 4,054 s each on 16 vCPUs (AMD EPYC, Intel Xeon).", "LAK single point with a core hole, and its absorption at that density, in VASP, 2 runs (179 to 180 atoms): 3,144 to 3,657 s each on 16 vCPUs (AMD EPYC).", "LAK ground state, with core levels and field gradients, in VASP, 2 runs (179 to 180 atoms): 693 to 788 s each on 16 vCPUs (Intel Xeon)."]}